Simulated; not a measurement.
{"conductor": "Ta (bcc)", "boundary": "Σ21 (4-21)[11-2] symmetric tilt boundary", "disorientation_deg": 44.4, "series": ["The resistance of grain boundaries in Ta (bcc): symmetric tilt about [11-2]", "The resistance of the Σ21 (4-21)[11-2] symmetric tilt boundary in cubic conductors"], "method": "Landauer transmission at zero bias between two semi-infinite perfect crystals, from plane-wave PAW DFT in our DFT code, in r²SCAN, PBEsol, LAK (the meta-GGA of Lebeda, Aschebrock and Kümmel) and PBEsol+SOC (with spin–orbit coupling), all on one structure. The junction's potential comes from a slab of 138 atoms, with about 15 Å or more of each crystal, k-points that span 38 Å or more, a Gaussian smearing of 0.1 eV and no search for lower electronic states. Each crystal's potential comes from a bulk run of its own. The plane waves fade out smoothly around 330 eV in r²SCAN, 300 eV in PBEsol, 570 eV in LAK and 300 eV in PBEsol+SOC. The conductance per area, G, is averaged over the electrons' energies at 300 K, with the atoms at rest, and is summed over 286 inequivalent k-points in r²SCAN, which the program refined. With G₁ and G₂ the perfect crystals' ballistic conductances, the specific resistance is 1/G − (1/G₁ + 1/G₂)/2, a formula that takes the arriving electrons' directions to be randomised. 1 fΩ m² is 10⁻¹⁵ Ω m². In r²SCAN, PBEsol, LAK and PBEsol+SOC we left out the program's second self-consistent run, at 300 K and on refined k-points.", "structure_found_by": "The clean boundary is flat, ordered and at 0 K. 943 trials on interatomic potentials, ranked by the learned potential PET-MAD, proposed its forms. r²SCAN relaxed the best in a periodic bicrystal, whose boundaries are about 14 Å apart, and this is the lowest that ended soundly, or the simplest that ties with it. It was then set between two perfect crystals at r²SCAN's lattice, which were held at the offset of that bicrystal's grains, and r²SCAN relaxed the 20 Å between them again, in a slab with about 7 Å or more of each.", "tests": "On 15 ordered grain boundaries in 11 conductors, 25 Å of each crystal in the slab changed the resistance by at most 0.5%. Relaxing a region about 10 Å thicker around each of those boundaries changed its resistance by at most 2%. As a second code, SIESTA with TBtrans repeated 200 of our smaller ordered boundaries in PBEsol, on the same structures and by the same formula. Of those, 95 had a guest, and 183 were drawn at random. It gave no result on 2 more. Our DFT code's whole resistance differed from SIESTA's by a median 1.3%, and by at most 20%.", "lab_check": "This method missed its lab check. As a share of what measured polycrystals show for each boundary crossed, which is itself uncertain by up to twofold, the median resistance of clean coincidence boundaries was about 90% in Al, 20% in Cu and 20% in Ni. Against less certain measurements it was about 50% in Au and 80% in Mo. Aluminium's coherent twin resisted 9 times as much as in its one measurement, in each of two programs. Earlier studies by this method missed too, as real boundaries in bulk metals resisted more than the calculated ones.", "results": {"r²SCAN": {"specific_resistance_fOhm_m2": 0.707, "conductance_per_fOhm_m2": 0.7796, "perfect_crystal's_ballistic_conductance_per_fOhm_m2": 1.74, "percent_of_channels_reflected": 55.1, "program's_estimate_of_the_k_sum's_error_in_the_conductance_percent": 0.7}, "PBEsol": {"specific_resistance_fOhm_m2": 0.66, "conductance_per_fOhm_m2": 0.8185, "perfect_crystal's_ballistic_conductance_per_fOhm_m2": 1.78, "percent_of_channels_reflected": 54.1, "program's_estimate_of_the_k_sum's_error_in_the_conductance_percent": 0.8}, "LAK": {"specific_resistance_fOhm_m2": 0.775, "conductance_per_fOhm_m2": 0.7243, "perfect_crystal's_ballistic_conductance_per_fOhm_m2": 1.65, "percent_of_channels_reflected": 56.2, "program's_estimate_of_the_k_sum's_error_in_the_conductance_percent": 0.7}, "PBEsol+SOC": {"specific_resistance_fOhm_m2": 0.674, "conductance_per_fOhm_m2": 0.8075, "perfect_crystal's_ballistic_conductance_per_fOhm_m2": 1.77, "percent_of_channels_reflected": 54.4, "program's_estimate_of_the_k_sum's_error_in_the_conductance_percent": 0.9}}, "range_across_methods_as_percent_of_their_mean": 16.3, "resistivity_that_one_such_boundary_across_a_line_every_10_nm_would_add_uOhm_cm": {"r²SCAN": 7.07, "PBEsol": 6.6, "LAK": 7.75, "PBEsol+SOC": 6.74}, "copper_calculated_likewise": {"boundary": "Σ5 (210)[001] symmetric tilt boundary", "specific_resistance_fOhm_m2": {"r²SCAN": 0.142, "PBEsol": 0.14, "LAK": 0.146}, "this_boundary's_over_that": {"r²SCAN": 5.0, "PBEsol": 4.7, "LAK": 5.3}}, "the_boundary": {"about": "In r²SCAN, for the clean boundary in the periodic bicrystal. A bond joins atoms within 3.99 Å. An atom is disturbed if its neighbours lie, as a root mean square, over a tenth of the shortest bond from their places in either grain.", "lattice_constants_A": [3.305, 3.305, 3.305], "energy_J_m2": 1.477, "excess_volume_A3_per_A2": 0.23, "repeat's_area_A2": 50.1, "the_boundary's_plane_is": "no mirror or glide plane", "disturbed_atoms_per_nm2": 30.0, "net_bonds_missing_per_nm2": 8.0, "shortest_distances_A": {"bicrystal": {"Ta–Ta": 2.57}, "bulk": {"Ta–Ta": 2.86}}}, "its_electrons": {"method": "r²SCAN", "percent_reflected_at_0.15_eV_below_the_Fermi_level_at_it_and_0.15_eV_above": [56, 55, 55], "least_and_most_Bader_charge_e": {"between_the_crystals": {"Ta": [-0.33, 0.22]}, "in_the_lower_crystal": {"Ta": -0.01}}}, "structure": {"repeat_in_the_plane_A": [[4.0476, -6.1828, 0.0], [4.0476, 6.1828, 0.0]], "lower_crystal": {"fills_the_heights_below_A": 4.193, "vectors_A": [[-4.0476, 6.1828, 0.0], [-4.0476, -6.1828, 0.0], [2.6984, 0.8832, 0.3606]], "atoms_A": [["Ta", 3.241, -2.774, 6.898]]}, "atoms_between_A": [["Ta", 4.592, -2.773, 4.372], ["Ta", 3.243, 4.294, 4.735], ["Ta", 1.895, -1.014, 5.094], ["Ta", 4.59, -0.124, 5.455], ["Ta", 7.289, 0.759, 5.826], ["Ta", 1.891, 1.633, 6.175], ["Ta", 4.598, 2.524, 6.548], ["Ta", 3.243, -2.773, 6.905], ["Ta", 5.939, -1.887, 7.242], ["Ta", 4.597, 5.172, 7.626], ["Ta", 3.25, -0.138, 7.984], ["Ta", 5.95, 0.758, 8.359], ["Ta", 4.603, -4.54, 8.709], ["Ta", 3.281, 2.539, 9.042], ["Ta", 1.905, -2.761, 9.458], ["Ta", 4.589, -1.839, 9.757], ["Ta", 7.314, -1.001, 10.139], ["Ta", 1.902, -0.165, 10.527], ["Ta", 4.599, 0.813, 10.9], ["Ta", 3.292, -4.561, 11.204], ["Ta", 1.947, 2.458, 11.378], ["Ta", 4.475, 3.447, 12.128], ["Ta", 3.117, -1.837, 12.315], ["Ta", 5.882, -1.024, 12.539], ["Ta", 0.734, -0.148, 13.27], ["Ta", 3.506, 0.878, 13.643], ["Ta", 6.223, 1.73, 13.67], ["Ta", 5.004, -3.585, 13.746], ["Ta", 6.513, -0.755, 15.037], ["Ta", 3.588, -1.642, 15.054], ["Ta", 4.963, 3.693, 15.207], ["Ta", 2.372, 2.777, 15.981], ["Ta", 3.599, -4.322, 16.149], ["Ta", 4.847, 1.081, 16.412], ["Ta", 2.123, 0.111, 16.675], ["Ta", 3.558, 5.4, 17.38], ["Ta", 4.836, -1.602, 17.584], ["Ta", 2.175, -2.504, 17.875], ["Ta", 3.547, 2.741, 18.351], ["Ta", 4.866, -4.283, 18.653], ["Ta", 6.205, 1.043, 19.028], ["Ta", 3.517, 0.114, 19.346], ["Ta", 0.842, -0.745, 19.767], ["Ta", 6.199, -1.638, 20.121], ["Ta", 3.507, -2.519, 20.45], ["Ta", 4.873, 2.776, 20.824], ["Ta", 2.158, 1.877, 21.18], ["Ta", 3.501, -5.172, 21.545], ["Ta", 4.854, 0.127, 21.901], ["Ta", 2.156, -0.768, 22.274], ["Ta", 3.503, 4.535, 22.634], ["Ta", 4.865, -2.521, 22.98], ["Ta", 6.215, 2.773, 23.356], ["Ta", 3.508, 1.891, 23.717]], "upper_crystal": {"fills_the_heights_above_A": 23.891, "vectors_A": [[4.0476, -6.1828, 0.0], [4.0476, 6.1828, 0.0], [-2.6984, -0.8832, 0.3606]], "atoms_A": [["Ta", 4.854, 2.774, 20.826]]}}, "run_times": ["r²SCAN relaxation between two leads, in our DFT code (92 atoms): 23 s on one H100.", "r²SCAN transmission in our DFT code (138 atoms): 138 s on one H100.", "PBEsol transmission in our DFT code (138 atoms): 188 s on one H100.", "LAK transmission in our DFT code (138 atoms): 183 s on one H100.", "PBEsol+SOC transmission in our DFT code (138 atoms): 1,196 s on one H100."]}